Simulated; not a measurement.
{"material": "amorphous HfO₂ on 3C-SiC", "family": "amorphous insulators on silicon, germanium and other cubic channels", "design": {"channel": "3C-SiC", "host": "Hf", "guest": "Hf", "share": 0.1, "nitrogen": 0}, "what": "one periodic stack of amorphous HfO₂ and 3C-SiC(001), with two interfaces", "formula": "Hf26C60O72Si70", "method": "A stack is periodic, with two abrupt interfaces on 3C-SiC(001), and has no native oxide, interlayer, hydrogen or fixed charge. Both of the channel's faces end in Si. The insulator has just enough extra anions to take the electrons of the faces' cut bonds. The insulator was melted and quenched between the faces by the learned potential PET-MAD, with every mass set to 25 u, under restraints that keep the channel whole, its back bonds free of anions, the anions apart and the film unpolarised. Then r²SCAN relaxed it for up to about eight steps at one k-point, with the channel's inner planes held, and lined up the two sides by the potentials at their atoms. The insulator's edges are medians over 6 cells of the glass alone, which PET-MAD quenched and r²SCAN relaxed. They are from PBE0 with 1/ε∞ of exact exchange, in one snapshot of PET-MAD's zero-point and 300 K vibrations. The channel's edges are HSE06's at r²SCAN's lattice, with the valence edge raised as spin–orbit coupling raises r²SCAN's. The code is our DFT code, but for the channel's lattice and spin–orbit shift and the glass's ε∞, which are VASP's.", "check_against_measurements": {"summary": "This method failed its check, against internal photoemission from one group on 12 channels and photoemission from seven groups on silicon. Between channels, a change in the insulator's conduction edge over the channel's valence edge was 0.68 eV off (root mean square), where 0.5 was allowed and predicting no change gives 0.70. A change of insulator was 0.69 eV off for electrons, against 0.64, and 0.87 for holes, against 0.92. Without silica, both were about twice as far off as predicting no change. Against internal photoemission, the conduction edges of insulators other than silica lay 0.5 eV too low on silicon, on average, and 0.5 eV too high on germanium. Barriers for holes were 0.7 eV too high on average, and Al₂O₃'s and HfO₂'s on silicon 0.9 to 2.3 eV too high. Nine of the alloy channels weren't compared, SiGe among them. The channel's gap, which the barrier for electrons subtracts, is unchecked, as are the density, the permittivity and the bonds.", "properties": {}}, "caveats": ["The potential feels no long-range field, and it sets where the ions near the interface end up, and so the interface's dipole. Melting eight pairs again in r²SCAN moved their mean barriers by up to 0.7 eV, and the standard errors leave that out.", "A stack has a gap if r²SCAN gives it over 0.3 eV at its one k-point. The others are averaged in, and the mean is unsound if they are the majority.", "By our own rule, a cell is partly crystallised if its cations' strongest Bragg peak is over half a perfect crystal's. Glassy ones have 0.15 to 0.4 of it, and some lie between.", "The hybrid's gaps of these glasses can miss those of real films by about 2 eV either way. Silica's is 9.9 eV against a measured 8.9 (Afanas'ev and Stesmans, 2000)."], "this_stack": {"electron_barrier_ev": 1.921, "hole_barrier_ev": 2.089, "r2scan_gap_at_one_k_point_ev": 2.608}, "mean_of_all_stacks": {"electron_barrier_ev": 2.367, "hole_barrier_ev": 1.643, "percent_with_a_gap": 100.0}, "partly_crystallised": false, "strongest_bragg_peak_of_the_cations": 0.478, "mean_atom_of_the_channel_faces": {"bonds_to_insulator_anions": 2.15, "bonds_to_insulator_cations": 0.0, "bonds_along_the_face": 0.0, "share_with_under_four_bonds": 0.0}, "largest_force_left_ev_angstrom": 0.097, "quench_ps": 13.8, "structure_from_learned_potential": {"lattice_angstrom": [[8.708, 4.354, 0.0], [-4.354, 8.708, 0.0], [0.0, 0.0, 30.01]], "sites_fractional": [["Si", 0.9937, 0.9963, 0.4308], ["Si", 0.2976, 0.0962, 0.4477], ["Si", 0.1685, 0.3962, 0.4414], ["Si", 0.5229, 0.5025, 0.4352], ["Si", 0.3784, 0.8013, 0.445], ["Si", 0.7122, 0.9114, 0.4357], ["Si", 0.6039, 0.2033, 0.4335], ["Si", 0.8871, 0.297, 0.4319], ["Si", 0.8065, 0.6066, 0.4309], ["Si", 0.0819, 0.6973, 0.4276], ["C", 0.2467, 0.2513, 0.4047], ["C", 0.3489, 0.9503, 0.4022], ["C", 0.4465, 0.6506, 0.4035], ["C", 0.5522, 0.3529, 0.3983], ["C", 0.6511, 0.0521, 0.3984], ["C", 0.7478, 0.7564, 0.3985], ["C", 0.846, 0.4512, 0.3971], ["C", 0.9469, 0.1501, 0.3973], ["C", 0.0449, 0.8498, 0.3948], ["C", 0.1429, 0.5433, 0.3988], ["Si", 0.1027, 0.2008, 0.364], ["Si", 0.2035, 0.9014, 0.363], ["Si", 0.299, 0.5975, 0.3643], ["Si", 0.3949, 0.3003, 0.3649], ["Si", 0.4965, 0.9987, 0.3643], ["Si", 0.5951, 0.7023, 0.3638], ["Si", 0.6982, 0.4005, 0.3611], ["Si", 0.7984, 0.0999, 0.3614], ["Si", 0.8961, 0.8006, 0.3605], ["Si", 0.9979, 0.4973, 0.3613], ["C", 0.15, 0.05, 0.3264], ["C", 0.45, 0.15, 0.3264], ["C", 0.35, 0.45, 0.3264], ["C", 0.65, 0.55, 0.3264], ["C", 0.55, 0.85, 0.3264], ["C", 0.85, 0.95, 0.3264], ["C", 0.75, 0.25, 0.3264], ["C", 0.05, 0.35, 0.3264], ["C", 0.95, 0.65, 0.3264], ["C", 0.25, 0.75, 0.3264], ["Si", 0.0, 0.0, 0.2902], ["Si", 0.3, 0.1, 0.2902], ["Si", 0.2, 0.4, 0.2902], ["Si", 0.5, 0.5, 0.2902], ["Si", 0.4, 0.8, 0.2902], ["Si", 0.7, 0.9, 0.2902], ["Si", 0.6, 0.2, 0.2902], ["Si", 0.9, 0.3, 0.2902], ["Si", 0.8, 0.6, 0.2902], ["Si", 0.1, 0.7, 0.2902], ["C", 0.25, 0.25, 0.2539], ["C", 0.35, 0.95, 0.2539], ["C", 0.45, 0.65, 0.2539], ["C", 0.55, 0.35, 0.2539], ["C", 0.65, 0.05, 0.2539], ["C", 0.75, 0.75, 0.2539], ["C", 0.85, 0.45, 0.2539], ["C", 0.95, 0.15, 0.2539], ["C", 0.05, 0.85, 0.2539], ["C", 0.15, 0.55, 0.2539], ["Si", 0.1, 0.2, 0.2176], ["Si", 0.2, 0.9, 0.2176], ["Si", 0.3, 0.6, 0.2176], ["Si", 0.4, 0.3, 0.2176], ["Si", 0.5, 1.0, 0.2176], ["Si", 0.6, 0.7, 0.2176], ["Si", 0.7, 0.4, 0.2176], ["Si", 0.8, 0.1, 0.2176], ["Si", 0.9, 0.8, 0.2176], ["Si", 1.0, 0.5, 0.2176], ["C", 0.15, 0.05, 0.1814], ["C", 0.45, 0.15, 0.1814], ["C", 0.35, 0.45, 0.1814], ["C", 0.65, 0.55, 0.1814], ["C", 0.55, 0.85, 0.1814], ["C", 0.85, 0.95, 0.1814], ["C", 0.75, 0.25, 0.1814], ["C", 0.05, 0.35, 0.1814], ["C", 0.95, 0.65, 0.1814], ["C", 0.25, 0.75, 0.1814], ["Si", 0.0, 0.0, 0.1451], ["Si", 0.3, 0.1, 0.1451], ["Si", 0.2, 0.4, 0.1451], ["Si", 0.5, 0.5, 0.1451], ["Si", 0.4, 0.8, 0.1451], ["Si", 0.7, 0.9, 0.1451], ["Si", 0.6, 0.2, 0.1451], ["Si", 0.9, 0.3, 0.1451], ["Si", 0.8, 0.6, 0.1451], ["Si", 0.1, 0.7, 0.1451], ["C", 0.25, 0.25, 0.1088], ["C", 0.35, 0.95, 0.1088], ["C", 0.45, 0.65, 0.1088], ["C", 0.55, 0.35, 0.1088], ["C", 0.65, 0.05, 0.1088], ["C", 0.75, 0.75, 0.1088], ["C", 0.85, 0.45, 0.1088], ["C", 0.95, 0.15, 0.1088], ["C", 0.05, 0.85, 0.1088], ["C", 0.15, 0.55, 0.1088], ["Si", 0.0995, 0.1979, 0.0719], ["Si", 0.2016, 0.8975, 0.0731], ["Si", 0.3, 0.5992, 0.0727], ["Si", 0.3996, 0.3016, 0.0727], ["Si", 0.4981, 0.0038, 0.0732], ["Si", 0.598, 0.7044, 0.0733], ["Si", 0.7034, 0.4038, 0.0708], ["Si", 0.8012, 0.1038, 0.0727], ["Si", 0.899, 0.7995, 0.0732], ["Si", 0.9957, 0.4963, 0.0703], ["C", 0.153, 0.0451, 0.037], ["C", 0.4497, 0.1534, 0.0364], ["C", 0.3499, 0.4506, 0.0359], ["C", 0.6482, 0.5588, 0.036], ["C", 0.547, 0.8563, 0.0373], ["C", 0.8504, 0.9516, 0.0385], ["C", 0.7556, 0.2532, 0.033], ["C", 0.0465, 0.3433, 0.0327], ["C", 0.9442, 0.6497, 0.0342], ["C", 0.2502, 0.7477, 0.0363], ["Si", 0.0058, 0.9805, 0.0031], ["Si", 0.3006, 0.0991, 0.0011], ["Si", 0.201, 0.3963, 0.0005], ["Si", 0.4994, 0.5056, 0.0008], ["Si", 0.3999, 0.8022, 0.0012], ["Si", 0.6943, 0.9224, 0.0035], ["Si", 0.598, 0.2093, 0.001], ["Si", 0.911, 0.266, 0.9917], ["Si", 0.7816, 0.6385, 0.9987], ["Si", 0.1012, 0.6925, 0.0009], ["O", 0.2032, 0.7562, 0.649], ["O", 0.5889, 0.0811, 0.7266], ["Hf", 0.7931, 0.0774, 0.7103], ["O", 0.716, 0.3549, 0.6541], ["O", 0.3168, 0.837, 0.5634], ["O", 0.4777, 0.4434, 0.4838], ["O", 0.9756, 0.6326, 0.7002], ["O", 0.8928, 0.2561, 0.7266], ["O", 0.3799, 0.9708, 0.7613], ["Hf", 0.938, 0.0805, 0.6087], ["Hf", 0.1844, 0.0137, 0.5377], ["Hf", 0.5166, 0.8691, 0.7206], ["O", 0.7387, 0.5342, 0.7128], ["O", 0.0536, 0.8387, 0.9756], ["Hf", 0.3883, 0.1799, 0.7408], ["O", 0.0735, 0.8111, 0.5364], ["O", 0.7471, 0.2525, 0.4596], ["O", 0.6283, 0.7531, 0.7649], ["Hf", 0.8146, 0.7205, 0.7315], ["O", 0.2432, 0.1963, 0.4925], ["O", 0.9946, 0.5935, 0.8864], ["Hf", 0.2759, 0.8035, 0.7876], ["O", 0.549, 0.357, 0.9754], ["O", 0.6894, 0.5553, 0.8601], ["Hf", 0.25, 0.3294, 0.649], ["O", 0.57, 0.6464, 0.6462], ["O", 0.4353, 0.717, 0.4935], ["O", 0.1223, 0.4206, 0.6981], ["O", 0.7744, 0.5557, 0.9534], ["Hf", 0.9074, 0.4361, 0.678], ["O", 0.9637, 0.1158, 0.8182], ["O", 0.8567, 0.9358, 0.755], ["O", 0.1216, 0.0223, 0.4626], ["O", 0.0312, 0.1512, 0.5498], ["O", 0.8595, 0.8683, 0.6003], ["O", 0.7424, 0.8819, 0.85], ["Hf", 0.9312, 0.6891, 0.5709], ["O", 0.7407, 0.0826, 0.6441], ["O", 0.2146, 0.7395, 0.4584], ["O", 0.646, 0.0628, 0.9755], ["O", 0.3395, 0.9511, 0.4848], ["O", 0.2518, 0.2473, 0.9754], ["Hf", 0.9143, 0.9209, 0.8181], ["O", 0.875, 0.6992, 0.7961], ["O", 0.9308, 0.5225, 0.616], ["O", 0.8586, 0.9519, 0.4592], ["O", 0.8921, 0.3281, 0.9422], ["O", 0.7162, 0.8566, 0.6889], ["O", 0.1013, 0.8242, 0.8267], ["Hf", 0.1907, 0.6282, 0.7061], ["Hf", 0.2297, 0.6663, 0.524], ["O", 0.2704, 0.143, 0.6862], ["O", 0.0274, 0.2741, 0.6344], ["Hf", 0.0306, 0.2593, 0.7797], ["O", 0.3762, 0.1097, 0.5555], ["O", 0.6694, 0.5664, 0.4607], ["Hf", 0.3623, 0.3151, 0.5289], ["O", 0.2348, 0.465, 0.4866], ["Hf", 0.4915, 0.9337, 0.5325], ["O", 0.3506, 0.9505, 0.9758], ["O", 0.1445, 0.842, 0.7292], ["O", 0.0691, 0.5488, 0.5463], ["O", 0.4587, 0.8928, 0.6538], ["O", 0.4243, 0.7596, 0.8309], ["O", 0.3781, 0.7169, 0.7283], ["O", 0.451, 0.6547, 0.9752], ["O", 0.1888, 0.6079, 0.7773], ["Hf", 0.6314, 0.2378, 0.6024], ["O", 0.8244, 0.2567, 0.5788], ["O", 0.3311, 0.5276, 0.6596], ["O", 0.9609, 0.1123, 0.9739], ["O", 0.7415, 0.7887, 0.9755], ["O", 0.5681, 0.7721, 0.5718], ["O", 0.4735, 0.1633, 0.4645], ["Hf", 0.838, 0.4782, 0.8995], ["O", 0.6091, 0.8955, 0.4768], ["O", 0.134, 0.0012, 0.6073], ["O", 0.9774, 0.0222, 0.6758], ["Hf", 0.5559, 0.464, 0.6801], ["O", 0.4617, 0.3025, 0.6403], ["O", 0.6209, 0.0353, 0.5753], ["Hf", 0.5743, 0.5786, 0.5308], ["Hf", 0.6604, 0.8837, 0.6225], ["O", 0.9469, 0.6525, 0.4579], ["O", 0.2289, 0.2267, 0.7779], ["Hf", 0.1691, 0.9542, 0.6732], ["O", 0.1511, 0.5456, 0.9756], ["O", 0.3758, 0.573, 0.5644], ["O", 0.2238, 0.3423, 0.5814], ["O", 0.4618, 0.3644, 0.7302], ["O", 0.0163, 0.3468, 0.4625], ["O", 0.5627, 0.3746, 0.5566], ["Hf", 0.0083, 0.3591, 0.5711], ["Hf", 0.3881, 0.7074, 0.6189], ["O", 0.7725, 0.6175, 0.541], ["Hf", 0.0356, 0.6084, 0.8228], ["Hf", 0.6243, 0.7264, 0.8322], ["O", 0.9752, 0.4149, 0.8154]]}, "structure_after_r2scan": {"lattice_angstrom": [[8.708, 4.354, 0.0], [-4.354, 8.708, 0.0], [0.0, 0.0, 30.01]], "sites_fractional": [["Si", 0.9975, 0.9944, 0.4302], ["Si", 0.2946, 0.088, 0.4468], ["Si", 0.1744, 0.3935, 0.4397], ["Si", 0.528, 0.5015, 0.435], ["Si", 0.3858, 0.7964, 0.4449], ["Si", 0.7179, 0.9095, 0.4343], ["Si", 0.61, 0.2035, 0.4338], ["Si", 0.8929, 0.2969, 0.4319], ["Si", 0.8121, 0.6065, 0.4302], ["Si", 0.0871, 0.696, 0.428], ["C", 0.2494, 0.2478, 0.4045], ["C", 0.3518, 0.9473, 0.4022], ["C", 0.4503, 0.6487, 0.4033], ["C", 0.555, 0.3515, 0.3983], ["C", 0.6531, 0.0517, 0.3986], ["C", 0.7516, 0.7551, 0.3978], ["C", 0.8496, 0.4503, 0.397], ["C", 0.95, 0.1492, 0.3973], ["C", 0.048, 0.8478, 0.3948], ["C", 0.1459, 0.5423, 0.3985], ["Si", 0.1042, 0.2004, 0.3638], ["Si", 0.205, 0.9008, 0.3629], ["Si", 0.301, 0.5975, 0.3641], ["Si", 0.3972, 0.2995, 0.3649], ["Si", 0.4981, 0.9988, 0.3644], ["Si", 0.5976, 0.7015, 0.3636], ["Si", 0.7003, 0.4005, 0.3611], ["Si", 0.8002, 0.1002, 0.3615], ["Si", 0.8988, 0.8006, 0.3602], ["Si", 1.0, 0.4976, 0.3612], ["C", 0.15, 0.05, 0.3264], ["C", 0.45, 0.15, 0.3264], ["C", 0.35, 0.45, 0.3264], ["C", 0.65, 0.55, 0.3264], ["C", 0.55, 0.85, 0.3264], ["C", 0.85, 0.95, 0.3264], ["C", 0.75, 0.25, 0.3264], ["C", 0.05, 0.35, 0.3264], ["C", 0.95, 0.65, 0.3264], ["C", 0.25, 0.75, 0.3264], ["Si", 0.0, 0.0, 0.2902], ["Si", 0.3, 0.1, 0.2902], ["Si", 0.2, 0.4, 0.2902], ["Si", 0.5, 0.5, 0.2902], ["Si", 0.4, 0.8, 0.2902], ["Si", 0.7, 0.9, 0.2902], ["Si", 0.6, 0.2, 0.2902], ["Si", 0.9, 0.3, 0.2902], ["Si", 0.8, 0.6, 0.2902], ["Si", 0.1, 0.7, 0.2902], ["C", 0.25, 0.25, 0.2539], ["C", 0.35, 0.95, 0.2539], ["C", 0.45, 0.65, 0.2539], ["C", 0.55, 0.35, 0.2539], ["C", 0.65, 0.05, 0.2539], ["C", 0.75, 0.75, 0.2539], ["C", 0.85, 0.45, 0.2539], ["C", 0.95, 0.15, 0.2539], ["C", 0.05, 0.85, 0.2539], ["C", 0.15, 0.55, 0.2539], ["Si", 0.1, 0.2, 0.2176], ["Si", 0.2, 0.9, 0.2176], ["Si", 0.3, 0.6, 0.2176], ["Si", 0.4, 0.3, 0.2176], ["Si", 0.5, 1.0, 0.2176], ["Si", 0.6, 0.7, 0.2176], ["Si", 0.7, 0.4, 0.2176], ["Si", 0.8, 0.1, 0.2176], ["Si", 0.9, 0.8, 0.2176], ["Si", 1.0, 0.5, 0.2176], ["C", 0.15, 0.05, 0.1814], ["C", 0.45, 0.15, 0.1814], ["C", 0.35, 0.45, 0.1814], ["C", 0.65, 0.55, 0.1814], ["C", 0.55, 0.85, 0.1814], ["C", 0.85, 0.95, 0.1814], ["C", 0.75, 0.25, 0.1814], ["C", 0.05, 0.35, 0.1814], ["C", 0.95, 0.65, 0.1814], ["C", 0.25, 0.75, 0.1814], ["Si", 0.0, 0.0, 0.1451], ["Si", 0.3, 0.1, 0.1451], ["Si", 0.2, 0.4, 0.1451], ["Si", 0.5, 0.5, 0.1451], ["Si", 0.4, 0.8, 0.1451], ["Si", 0.7, 0.9, 0.1451], ["Si", 0.6, 0.2, 0.1451], ["Si", 0.9, 0.3, 0.1451], ["Si", 0.8, 0.6, 0.1451], ["Si", 0.1, 0.7, 0.1451], ["C", 0.25, 0.25, 0.1088], ["C", 0.35, 0.95, 0.1088], ["C", 0.45, 0.65, 0.1088], ["C", 0.55, 0.35, 0.1088], ["C", 0.65, 0.05, 0.1088], ["C", 0.75, 0.75, 0.1088], ["C", 0.85, 0.45, 0.1088], ["C", 0.95, 0.15, 0.1088], ["C", 0.05, 0.85, 0.1088], ["C", 0.15, 0.55, 0.1088], ["Si", 0.0991, 0.1979, 0.072], ["Si", 0.2017, 0.8977, 0.0732], ["Si", 0.3001, 0.5994, 0.0727], ["Si", 0.3996, 0.3013, 0.0727], ["Si", 0.4979, 0.0034, 0.0733], ["Si", 0.5991, 0.7035, 0.0727], ["Si", 0.7037, 0.403, 0.0709], ["Si", 0.8008, 0.1023, 0.0731], ["Si", 0.8992, 0.8004, 0.0737], ["Si", 0.996, 0.4973, 0.0708], ["C", 0.1528, 0.045, 0.0373], ["C", 0.4491, 0.1529, 0.0365], ["C", 0.3499, 0.4503, 0.0362], ["C", 0.6525, 0.5573, 0.0343], ["C", 0.5463, 0.856, 0.0376], ["C", 0.8497, 0.9509, 0.0386], ["C", 0.7536, 0.2507, 0.0345], ["C", 0.0445, 0.3439, 0.0329], ["C", 0.9465, 0.6525, 0.0362], ["C", 0.2504, 0.7482, 0.0366], ["Si", 0.0057, 0.9805, 0.0037], ["Si", 0.2999, 0.0987, 0.0016], ["Si", 0.2001, 0.3962, 0.0011], ["Si", 0.4992, 0.5053, 0.0011], ["Si", 0.3994, 0.8024, 0.0016], ["Si", 0.6931, 0.9213, 0.0039], ["Si", 0.5978, 0.2085, 0.0015], ["Si", 0.9053, 0.2628, 0.9941], ["Si", 0.7913, 0.6413, 0.9992], ["Si", 0.1009, 0.6931, 0.0019], ["O", 0.2332, 0.7303, 0.649], ["O", 0.6262, 0.0505, 0.7266], ["Hf", 0.8277, 0.0495, 0.7089], ["O", 0.7442, 0.3356, 0.6503], ["O", 0.3406, 0.8183, 0.5638], ["O", 0.4942, 0.4364, 0.4839], ["O", 0.011, 0.6012, 0.7003], ["O", 0.9209, 0.2315, 0.7196], ["O", 0.4102, 0.9445, 0.7568], ["Hf", 0.9668, 0.0578, 0.6089], ["Hf", 0.207, 0.993, 0.5382], ["Hf", 0.5504, 0.8412, 0.7178], ["O", 0.7687, 0.5112, 0.7098], ["O", 0.0526, 0.8386, 0.9762], ["Hf", 0.4308, 0.1544, 0.738], ["O", 0.0976, 0.791, 0.537], ["O", 0.7535, 0.2529, 0.4596], ["O", 0.6634, 0.7268, 0.7622], ["Hf", 0.8496, 0.6952, 0.7297], ["O", 0.2522, 0.1799, 0.4939], ["O", 0.0359, 0.532, 0.8813], ["Hf", 0.3143, 0.7795, 0.7866], ["O", 0.5498, 0.3567, 0.976], ["O", 0.7187, 0.5462, 0.861], ["Hf", 0.2801, 0.3023, 0.6469], ["O", 0.595, 0.6237, 0.6443], ["O", 0.4471, 0.7072, 0.4926], ["O", 0.1545, 0.3825, 0.7019], ["O", 0.8384, 0.5776, 0.9529], ["Hf", 0.9342, 0.4094, 0.6763], ["O", 0.0118, 0.0953, 0.8027], ["O", 0.8918, 0.9025, 0.7514], ["O", 0.1292, 0.0143, 0.4614], ["O", 0.0545, 0.1266, 0.5502], ["O", 0.8871, 0.8449, 0.5993], ["O", 0.7867, 0.8734, 0.8456], ["Hf", 0.9561, 0.6643, 0.57], ["O", 0.7706, 0.06, 0.6431], ["O", 0.2223, 0.7323, 0.4586], ["O", 0.6459, 0.0622, 0.9762], ["O", 0.3522, 0.9395, 0.4843], ["O", 0.2508, 0.2472, 0.976], ["Hf", 0.9597, 0.9043, 0.8133], ["O", 0.9066, 0.6767, 0.7955], ["O", 0.9633, 0.5, 0.6153], ["O", 0.8627, 0.9513, 0.4588], ["O", 0.8611, 0.3172, 0.9452], ["O", 0.7489, 0.8276, 0.6859], ["O", 0.1386, 0.7974, 0.8252], ["Hf", 0.2243, 0.5994, 0.7067], ["Hf", 0.252, 0.6477, 0.5226], ["O", 0.3006, 0.1194, 0.6856], ["O", 0.0556, 0.2521, 0.6333], ["Hf", 0.0857, 0.2457, 0.7656], ["O", 0.4002, 0.091, 0.5545], ["O", 0.6762, 0.5672, 0.4604], ["Hf", 0.3881, 0.2944, 0.5247], ["O", 0.2535, 0.4523, 0.4837], ["Hf", 0.5093, 0.9157, 0.5318], ["O", 0.3498, 0.9505, 0.9762], ["O", 0.177, 0.8135, 0.7287], ["O", 0.093, 0.5271, 0.5447], ["O", 0.4879, 0.8713, 0.6523], ["O", 0.4686, 0.7498, 0.8289], ["O", 0.413, 0.6894, 0.7265], ["O", 0.4493, 0.654, 0.9761], ["O", 0.2323, 0.5835, 0.7771], ["Hf", 0.6595, 0.2162, 0.5996], ["O", 0.8521, 0.2342, 0.5776], ["O", 0.3562, 0.4994, 0.6588], ["O", 0.9627, 0.1135, 0.9749], ["O", 0.7361, 0.7863, 0.976], ["O", 0.5924, 0.7516, 0.5699], ["O", 0.4837, 0.1658, 0.4673], ["Hf", 0.8585, 0.4689, 0.902], ["O", 0.6161, 0.8856, 0.4751], ["O", 0.1648, 0.9818, 0.6077], ["O", 0.0109, 0.9943, 0.6753], ["Hf", 0.5868, 0.4403, 0.6781], ["O", 0.4901, 0.2757, 0.6392], ["O", 0.6456, 0.0137, 0.5741], ["Hf", 0.5973, 0.56, 0.5303], ["Hf", 0.6883, 0.8621, 0.62], ["O", 0.9511, 0.6519, 0.4579], ["O", 0.2813, 0.2069, 0.7769], ["Hf", 0.2031, 0.9279, 0.6727], ["O", 0.1501, 0.5458, 0.9768], ["O", 0.3985, 0.5537, 0.5634], ["O", 0.2504, 0.3198, 0.5799], ["O", 0.5059, 0.339, 0.729], ["O", 0.0236, 0.3441, 0.4625], ["O", 0.5873, 0.3546, 0.5552], ["Hf", 0.0363, 0.336, 0.5694], ["Hf", 0.4141, 0.6845, 0.6174], ["O", 0.796, 0.589, 0.5419], ["Hf", 0.0699, 0.5808, 0.8196], ["Hf", 0.6684, 0.7159, 0.8293], ["O", 0.0172, 0.3993, 0.7975]]}, "definitions": "The barrier for holes is the channel's valence edge less the insulator's, and that for electrons is the insulator's conduction edge less the channel's. By our own rule, the glass's valence edge passes over one filled level for every 20 anions, which in oxides usually puts it 0.2 to 0.7 eV under the highest, and with nitrogen can put it further. Its conduction edge passes over up to as many empty levels that are spread over fewer than ten atoms.", "run_times": ["r²SCAN and HSE06 on the channel's crystal in our DFT code (8 atoms): 9 s on 16 vCPUs (AMD EPYC).", "melt, quench and vibrations of the glass with PET-MAD, 6 runs (99 atoms): 858 to 1,550 s each on 4 vCPUs (AMD EPYC, Intel Xeon).", "r²SCAN relaxation of the glass in our DFT code, 6 runs (99 atoms): 121 to 575 s each on 16 vCPUs (AMD EPYC, Intel Xeon).", "levels of the glass in our DFT code, once with HSE06 and twice with dielectric-dependent PBE0, 6 runs (99 atoms): 457 to 883 s each on 16 vCPUs (AMD EPYC, Intel Xeon).", "melt and quench of the insulator on the channel with PET-MAD, 10 runs (228 atoms): 994 to 1,746 s each on 16 vCPUs (AMD EPYC).", "r²SCAN relaxation of the stack in our DFT code, 10 runs (228 atoms): 122 to 511 s each on 16 vCPUs (AMD EPYC, Intel Xeon)."]}